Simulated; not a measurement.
{"formula": "InBi", "space_group": "P6_3mc", "property": "surface energy and work function", "of": {"face": "(1 0 -1 1)", "terminations": ["In, with Bi at 0.75 Å beneath it as cut", "In, with Bi at 1.67 Å beneath it as cut"]}, "method": {"name": "r²SCAN+rVV10 on a slab", "program": "dft", "known_error": "In our r²SCAN tests, work functions were 0.2 eV too low on average and up to 0.7 (37 faces of 16 crystals), and five elements' mean surface energies within 21% of measurement; compounds' are untested."}, "notes": ["The surface stress is rough: in our test on one face of a metal, it went from 0.8 to 1.9 N/m with the mesh and the thickness.", "The cut breaks 7.2 In–Bi (2.90 to 2.92 Å) bonds per nm², for the two new faces together.", "The slab's two sides differ, so its energy and stress are their means, and any pair of numbers is in the order of the terminations.", "The slab is bare and stoichiometric. A learned potential (PET-OMat) chose its cut and starting positions, from which r²SCAN+rVV10 relaxed it, with its middle held. A reconstruction may have been missed, and no other thickness was tried.", "The values leave out spin–orbit coupling."], "caution": "Some of these results are doubtful; see the notes after them.", "structure": {"cell": {"a": 4.734, "c": 7.799}, "sites": [["In", "2b", "1/3", "2/3", 0], ["Bi", "2b", "1/3", "2/3", 0.374]], "relaxed_in": "r²SCAN+rVV10", "starting_structure": "a calculated one from the Alexandria database", "slab": {"atoms": 16, "thickness_A": 14.5, "surface_cell": {"a": 4.73, "b": 9.12, "gamma": 75.0}}}, "values": {"mean_surface_energy_J_per_m2": 0.48, "work_function_eV": [4.56, 3.91], "mean_tensile_surface_stress_averaged_over_directions_N_per_m": 0.5, "outer_atoms_move_out_from_slab_middle_A": [{"In": -1.03}, {"In": -2.17}]}, "ground_state": {"method": "r²SCAN+rVV10", "program": "dft", "energy_above_hull_meV_per_atom": 15, "magnetic_order": "none"}, "notes_on_the_results": {"notes": ["Relaxing forms new In–Bi bonds of 3.01 Å in place of severed ones.", "It moves In atoms by up to 2.7 Å, so the values are of a face that has rearranged, and may no longer end as it was cut.", "Another cut of this face gives 0.5 J/m², as the mean of its two sides.", "The remaining notes are on the crystal's structure and ground state.", "The crystal lies 15 meV per atom above another structure of this formula, one from the Materials Project in space group F-43m.", "The ground state's bands, in r²SCAN+rVV10, touch or overlap only slightly, and that functional can close a real gap."]}, "run_times": {"this_property": ["The learned potential PET-OMat, first guess at the structure, which DFT may not use (4 atoms): 10 s on 4 vCPUs (AMD EPYC).", "The learned potential PET-OMat, screening and relaxations of candidate slabs, 3 runs (at most 112 atoms): from 35 s (1 face) to 2.8 min (12 faces) on 16 vCPUs, summing to 4.0 min.", "r²SCAN+rVV10 relaxation in a fixed cell, 4 runs (cell with vacuum): from 23 s (16 atoms, 40 k-points, 6 steps) to 6.1 min (32 atoms, 16 k-points, 17 steps) on 16 vCPUs, summing to 10 min.", "r²SCAN+rVV10 single point, 6 runs: from 13 s (8 atoms, 756 k-points) to 1.8 min (16 atoms, 72 k-points, cell with vacuum) on 16 vCPUs, summing to 6.3 min.", "r²SCAN+rVV10 single point, 2 runs (4 atoms): 75 s (1,344 k-points) and 2.2 min (1,296 k-points) on 4 vCPUs (Intel Xeon).", "Together these used 5.7 vCPU-hours.", "These runs were for 4 cuts of its faces together."]}}